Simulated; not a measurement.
{"material": "amorphous In₅₇Sn₄₃ oxide", "family": "amorphous oxide semiconductors", "design": {"base": "In", "second": "Sn", "second_percent": 43, "third": null, "third_percent": 0, "fourth": null, "fourth_percent": 0}, "nominal_atomic_percent": {"In": 20.99, "O": 63.17, "Sn": 15.84}, "method": "The learned potential PET-MAD-S 1.6 cooled 6 melts of about 101 atoms (starting temperature 3600 to 3900 K) at 79 to 250 K/ps, with its pressure corrected to DFT's, to 45% of their starting temperature, and then to 300 K in a few ps. r²SCAN+rVV10 then relaxed each glass's atoms and volume at 0 K. Springs kept the hot anions from pairing. So fast a quench leaves more disorder than a real glass has, and the composition may really crystallise or unmix. VASP then calculated the cells in r²SCAN+rVV10 at one k-point, without spin. A cell counts as relaxed if no force is over 0.15 eV/Å. A learned potential proposes how the ions follow a strain or a field, and directions in which it slides are pinned. That can leave one cell's modulus a fifth too high. The moduli are Voigt's averages, an upper bound. Neighbours are counted within 1.32 times the cation's usual distance to its three nearest anions, and their means are over the cations. The mean bond length averages each kind of bond's median. The formation energy is from the elements' crystals and molecules, whose runs had their own cutoff and k-meshes, with no correction. The electrons' responses are plain r²SCAN's. ε∞ is from our DFT code, by perturbation theory on a 3×3×3 mesh, with the cells as VASP had relaxed them. The ions' part of κ is VASP's, with Born charges from a finite field at one k-point. The spectrum is VASP's, of independent electrons on a 3×3×3 mesh, with the empty bands raised by HSE06's shift. Tauc's line is fitted where α is 30,000 to 200,000 per cm, and no gap is given where it ends well below the cells' lowest transitions. The index is at 633 nm, from our DFT code's ε∞, with that spectrum's dispersion.", "check_against_measurements": {"summary": "Against measurements on dense films and bulk glasses of oxides and oxynitrides, this method's mean error, and its root-mean-square error in a change, were: density 1% low and 5% (45 cases); Young's modulus 18% low and 21% (29 cases); index 1% high and 3% (34 cases); dielectric constant κ 3% low and 37% (76 cases); Tauc gap 13% low and 23% (31 cases, and 1 with no value). Over amorphous materials of all sorts, they were 1% high and 2% for 50 bond lengths, and 1% high and 13% for 53 coordination numbers. No formation energy or thermal conductivity was compared. Those cases had ε∞ from VASP's finite field at one k-point, so the index and κ with our DFT code's ε∞ haven't been compared with measurements.", "properties": {"density": {"bar": "met", "least_change_taken_as_resolved": "12%"}, "Young's modulus": {"bar": "missed, with an error in a change of 21% (23% among films), against a bar of 11% and 64% for predicting no change", "least_change_taken_as_resolved": "26%"}, "refractive index": {"bar": "missed, with an error in a change of 4.1% among films, against a bar of 3.5% and 19% for predicting no change", "least_change_taken_as_resolved": "7%"}, "dielectric constant κ": {"bar": "missed, with an error in a change of 37% (45% among films), against a bar of 15% and 90% for predicting no change", "least_change_taken_as_resolved": "57%"}, "mean bond length": {"bar": "missed, with an error in a change of 2.7% among films, against a bar of 2% and 22% for predicting no change", "least_change_taken_as_resolved": "4%"}, "mean coordination number": {"bar": "missed, with an error in a change of 13% (15% among films), against a bar of 10% and 69% for predicting no change", "least_change_taken_as_resolved": "17%"}}}, "density_g_per_cm3": {"mean": 6.74, "standard_error": 0.038, "cells": 6}, "youngs_modulus_gpa": {"mean": 115.316, "standard_error": 3.373, "cells": 6}, "refractive_index": {"mean": 2.171, "standard_error": 0.012, "cells": 4}, "static_dielectric_constant": {"mean": 16.087, "standard_error": 0.577, "cells": 4}, "tauc_gap_ev": {"mean": 2.081, "standard_error": 0.054, "cells": 4}, "mean_coordination": {"mean": 5.808, "standard_error": 0.013, "cells": 6}, "mean_bond_length_angstrom": {"mean": 2.121, "standard_error": 0.002, "cells": 6}, "formation_energy_ev_per_atom": {"mean": -1.771, "standard_error": 0.004, "cells": 6}, "reuss_lower_bound_on_youngs_modulus_gpa": 105.635, "neighbours": {"In": {"O": {"number": 5.789, "median_distance_angstrom": 2.163}}, "O": {"In": {"number": 1.93, "median_distance_angstrom": 2.163}, "Sn": {"number": 1.458, "median_distance_angstrom": 2.066}}, "Sn": {"O": {"number": 5.833, "median_distance_angstrom": 2.066}}}, "spectrum": {"note": "Near and below the gap it includes the defect states that so fast a quench leaves.", "photon_energy_ev": [1.1, 1.6, 2.1, 2.6, 3.1, 3.6, 4.1, 4.6, 5.1], "epsilon_2": [0.0, 0.005, 0.039, 0.194, 0.498, 0.826, 1.156, 1.44, 1.621]}, "notes_on_the_results": {"remarks": ["1 of the 6 melts showed Bragg peaks at first, and ended amorphous only when cooled again, faster.", "HSE06's highest filled and lowest empty levels at Γ, which may be a defect's, lie 1.71, 2.00, 2.11, 2.20 eV apart in the cells. It puts the six levels on each side of the gap 1.08 eV further apart, on average, than r²SCAN does.", "Tauc's line is fitted to the cells' mean r²SCAN spectrum of independent electrons, raised by that much, where α is 30,000 to 200,000 cm⁻¹. α first reaches 10,000 cm⁻¹ at 2.60 eV and 100,000 cm⁻¹ at 4.05 eV.", "The cells' own indices are 2.193, 2.189, 2.156, 2.146, and those cells' mean density is 6.752 g/cm³."]}, "run_times": ["melt and quench on the learned potential PET-MAD-S 1.6 (98 atoms): 10,364 s on 4 vCPUs (Intel Xeon).", "r²SCAN response to a field in our DFT code, 4 runs (98 to 103 atoms): 29 to 44 s each on one H100."]}